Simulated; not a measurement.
{"formula": "Ag2SnTeSe2", "space_group": "Cmc2_1", "property": "point defect", "of": {"defect": "Sb on Sn's site"}, "method": {"name": "r²SCAN+rVV10 supercell at one k-point, searched from several starting structures in PBEsol, corrected for its size, and set against HSE06's band edges", "program": "VASP 6.6.1, with our DFT code for the band edges and the permittivity, and pydefect 0.10.1 for the correction"}, "notes": ["Charges from +1 to −1 were calculated, in a supercell of 48 atoms whose images lie 10.5 Å apart. There, at one mean-value k-point, away from Γ, VASP relaxed eleven defect structures with PBEsol, and then, with r²SCAN+rVV10, the best at each charge that the defect held. A relaxation stops, often at its first step in the second functional, once it is predicted to gain under 4 meV more in the first or 8 meV in the second, and that gain is counted. One that runs out of steps may have up to 50 meV left. The size correction (after Kumagai and Oba) uses a static permittivity of 10.7 to 12.9 by axis, from our DFT code's perturbation theory with r²SCAN. That functional gives this crystal a direct gap of only 0.27 eV, so the permittivity is a rough one, from a coarse k-mesh that avoids the points of high symmetry.", "The remaining notes are on the crystal's structure and ground state.", "The ground state's two gaps alone don't show whether spin–orbit coupling has inverted the bands.", "r²SCAN+rVV10 puts Cu's and Ag's filled d levels too high, so such a compound's gap is typically 0.6 to 1.1 eV too narrow, and can close."], "caution": "Some of these results are doubtful; see the notes after them.", "values": {"host_band_gap_eV": 0.75, "stable_charges": [1, 0, -1], "transition_levels": [{"charges": "+1/0", "above_valence_band_eV": 0.33, "below_conduction_band_eV": 0.42}, {"charges": "0/-1", "above_valence_band_eV": 0.45, "below_conduction_band_eV": 0.3}], "formation_energy_with_fermi_level_at_valence_band_top_eV": {"+1": 0.28, "0": 0.61, "-1": 1.06}, "formation_energy_with_fermi_level_in_mid_gap_eV": 0.61, "growth_for_these_energies": {"favours_the_defect": "most", "chemical_potentials_from_elements_at_0_K_eV": {"Sb": -0.49, "Sn": -1.02}, "in_equilibrium_with": ["the phases into which the crystal would decompose, in its place", "elemental Te", "solid Ag₂Te from the Materials Project", "solid SnSe₂ from the Materials Project", "solid AgSbSe₂ (structure by analogy)"]}, "unpaired_electrons": {"+1": 0, "0": 1, "-1": 0}, "capture_of_a_carrier": {"charge_before": 1, "captures": "electron", "zero_phonon_line_eV": 0.42, "relaxation_energy_eV": 0.18, "mean_phonon_energy_meV": 17, "huang_rhys_factor": 10.4, "classical_barrier_to_nonradiative_capture_eV": 0.08, "emission_peak_if_radiative_eV": 0.24, "emission_width_at_300_K_eV": 0.23}}, "structure": {"cell": {"a": 12.781, "b": 7.557, "c": 7.246}, "sites": [["Ag", "8b", 0.1724, 0.1549, 0], ["Sn", "4a", 0, 0.3161, 0.4534], ["Te", "4a", 0, 0.3271, 0.8446], ["Se", "8b", 0.1682, 0.1672, 0.3611]], "relaxed_in": "r²SCAN+rVV10", "starting_structure": "a calculated one from the Alexandria database"}, "ground_state": {"method": "r²SCAN+rVV10", "program": "our DFT code", "energy_above_hull_meV_per_atom": 61, "magnetic_order": "none"}, "notes_on_the_results": {"notes": ["Aligned by the mean electrostatic potential, HSE06's valence-band top lies 0.31 eV below r²SCAN+rVV10's, and its conduction-band bottom 0.21 eV above r²SCAN+rVV10's, whose gap is 0.22 eV with the supercell's settings. These values leave out spin–orbit coupling, which narrows the ground state's gap by 0.09 eV. Unless it is said below, a deep level stays put while those edges move, so its depth changes by that edge's shift.", "At a charge of +1, it has 2 Se at 2.53 Å and 2 Te at 2.83 to 2.86 Å, where Sn had 2 Se at 2.52 Å and 2 Te at 2.81 to 2.84 Å. At a charge of 0, with one unpaired electron and 75% of the atoms' spin on two Te, one Sb and two Se, it has 2 Se at 2.57 Å and 2 Te at 2.93 to 2.98 Å, where Sn had 2 Se at 2.52 Å and 2 Te at 2.81 to 2.84 Å. At a charge of −1, it has 2 Se at 2.57 Å and 1 Te at 2.87 Å, where Sn had 2 Se at 2.52 Å and 2 Te at 2.81 to 2.84 Å (of which 1 Te is now 3.41 Å away), and lies 0.3 Å off the site, and one Te atom has moved 0.9 Å away from the defect's site.", "These energies put the crystal 61 meV per atom above its competing phases of other formulas, so it is taken as level with them, which narrows the chemical potentials' range or fixes them.", "At a charge of +1 the defect can capture an electron from the conduction-band bottom, which frees 0.42 eV. The atoms then move, by 3.2 amu^½ Å in mass-weighted distance, and give 0.18 eV to phonons, so the emission peaks at 0.24 eV. Of that relaxation, 0.04 eV is the correction for the cell's size, mostly for the ions' polarisation beyond it. The motion and its forces are only those within the cell. By the forces that set off that motion, the phonons' mean energy is 17 meV, and so the Huang–Rhys factor is 10. That makes the band 0.13 eV wide at half its height in the cold, and 0.23 eV at 300 K. The two states' parabolas cross 0.08 eV up, which is the classical barrier to capture without light. Any error in HSE06's gap passes into these energies. Stiff modes rule the phonons' mean energy, so the Huang–Rhys factor is a lower bound. In our tests in GaN, this method's emission peaks were 0.15 to 0.9 eV too low.", "Not every starting structure settled in the search for a distortion that traps an electron at a charge of +1, so a lower state at a charge of 0 may have been missed.", "These further numbers aren't settled. At a charge of 0 the search for a trapped electron found one that is bound by 0.30 eV, but its level reached the gap's other edge, where this method can't follow it. The distortion that traps the electron costs 0.10 eV, so that its light would peak at 0.34 eV.", "No growth is in equilibrium with so unstable a crystal. Its own atoms' chemical potentials are on average 0.06 eV higher than those that are used, and one element's may be many times that, which would shift the formation energies, but not the levels.", "The depth of the level (0/−1) is nearly all the valence-band top's move to HSE06's and the size correction, so it may in truth be shallow. The charge 0 is stable by only 0.06 eV, which is within this method's error, so it may not be stable at all. Only the nearest neighbours are listed, so longer bonds may be left out."], "on_the_method": {"known_error": "Twenty donors' levels were 0.15 eV from measured ones on average, but the seven deeper than 0.1 eV were 0.4 off and the worst 1.4; formation energies were 0.5 eV off for Schottky and Frenkel pairs, nearly all in halides, and a like calculation of neutral oxygen vacancies was 0.8 eV off."}}, "run_times": {"this_property": ["Our DFT code, r²SCAN single point, 2 runs (12 atoms): 8 s (36 k-points) and 26 s (5×5×5 k-mesh) on 4 vCPUs.", "Our DFT code, r²SCAN single point with band energies, 3 runs (12 atoms, 72 k-points): from 17 s (bands at 4 k-points) to 1.8 min (bands at 76 k-points) on 4 vCPUs (Intel Xeon), summing to 2.4 min.", "Our DFT code, HSE06 single point with band energies, 2 runs (12 atoms, 60 k-points): 3.6 min (bands at 2 k-points) and 4.6 min (bands at 5 k-points) on 16 vCPUs (AMD EPYC).", "Our DFT code, HSE06 single point (12 atoms, 60 k-points): 3.1 min on 16 vCPUs (AMD EPYC).", "Our DFT code, r²SCAN single point with band energies (12 atoms, 64 k-points, bands at 4 k-points): 22 s on 4 vCPUs (AMD EPYC).", "Our DFT code, r²SCAN DFPT permittivity and Born charges with their ground state (12 atoms, 3×3×3 k-mesh): 4.0 min on 16 vCPUs (AMD EPYC).", "Our DFT code, r²SCAN DFPT Γ-point phonons with their ground state (12 atoms, 3×3×3 k-mesh): 17 min on 16 vCPUs (AMD EPYC).", "pydefect, finite-size charge corrections, 17 runs: 2 to 3 s each on 4 vCPUs (AMD EPYC), summing to 42 s.", "Its runs, timed or not, include those on the perfect crystal, and any on an element, but not those behind its hull of competing phases."]}}